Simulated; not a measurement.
{"formula": "SrMgGa", "space_group": "C2/m", "property": "optical response and colour of a metal", "method": {"name": "r²SCAN", "program": "dft", "known_error": "In our tests on 21 metals, its reflectance near 633 nm missed the measured one by 4 percentage points in the median, but by 19 to 28 in copper, TiN and AuAl₂, and in an earlier test by 38 in VN."}, "notes": ["The spectrum is that of independent particles, without local fields or spin–orbit coupling. The free electrons' damping isn't calculated, but taken as 0.1 eV. The transitions between bands are smeared by 0.1 eV, and their lifetimes, which would smooth peaks and dips, are left out.", "A reflectance is a flat surface's at normal incidence, and the colour is that of its mirror reflection in daylight. They and ε are means over polarisations. The film is free-standing and has that mean ε, and the sunlight is AM1.5G. The sphere is far smaller than the wavelength, and a value for a range is a mean over photon energy. The dip is the lowest clear local minimum from 390 to 750 nm, and its place is only rough.", "The lowest plasmon is taken as the first energy at which ε₁ rises through zero with an ε₂ under 2, or under 5 if that zero is sharp. The strongest peak of energy loss can lie far higher. Over 8 eV ε₁ often grazes zero, so the plasmon can be many eV wide, and another zero could have counted. Its energy hasn't been tested against measurement."], "caution": "The crystal's structure or ground state is in some doubt; see the notes after the results.", "values": {"unscreened_plasma_energy_of_free_electrons_eV": 3.62, "least_unscreened_plasma_energy_over_polarisations_eV": 2.62, "polarisation_of_plasmon_and_onset": "in the direction in which the crystal conducts best", "lowest_plasmon_eV": 10.79, "interband_onset_eV": null, "reflectance_percent": {"450 nm": 56, "550 nm": 58, "633 nm": 59, "650 nm": 59}, "permittivity_at_633_nm": {"ε1": -6.3, "ε2": 19}, "dip_in_reflectance": {"wavelength_nm": 500, "reflectance_percent": 54}, "interband_ε2": {"0.5 eV": 30, "0.75 eV": 24, "1 eV": 27, "1.25 eV": 25, "1.5 eV": 21, "2 eV": 18, "3 eV": 10, "5 eV": 3.6}, "plasmonic_quality_−ε1/ε2_at_633_nm": 0.33, "colour_CIELAB": {"L*": 80, "a*": 3, "b*": 1, "C*": 3}, "sunlight_absorbed_by_an_opaque_piece_percent": 42, "daylight_through_a_10_nm_film_percent": 29, "width_of_hyperbolic_range_eV": 0.0, "absorption_of_a_small_sphere_in_water_um2_per_um3": {"400 to 700 nm": 19, "700 to 1350 nm": 5.5}, "mean_interband_ε2_from_800_to_2500_nm": 25}, "structure": {"cell": {"a": 11.625, "b": 4.696, "c": 7.983, "beta": 129.74}, "sites": [["Sr", "4i", 0.0687, 0, 0.3197], ["Mg", "4i", 0.307, 0, 0.9115], ["Ga", "4i", 0.36, 0, 0.3164]], "relaxed_in": "r²SCAN", "starting_structure": "a calculated one, made by putting other elements into a structure from the Materials Project or the Crystallography Open Database and relaxing it with the learned potential PET-OMat"}, "ground_state": {"method": "r²SCAN", "program": "dft", "energy_above_hull_meV_per_atom": 35, "magnetic_order": "none"}, "notes_on_the_results": {"notes": ["The free electrons' plasma energy is 3.62 eV (4.3 at 63° from a, 3.7 along b and 2.6 at 24° from c). The plasmon is given for light polarised in the direction in which the crystal conducts best. That polarisation's ε₁ first rises through zero at 1.50 eV, but with an ε₂ of 22 that is too damped to count as a plasmon. The lowest zero that is sharp, or has little loss, is the plasmon at 10.79 eV.", "For light polarised in the direction in which the crystal conducts best, the ε₂ of the transitions between bands is already over 1 at 0.3 eV, the lowest energy that is looked at, so no onset is given. A clear window, in which it stays under 1 just above the plasmon, is looked for only where the plasmon lies under 5 eV.", "At 633 nm, by axis, ε is −14 + 24i at 58° from c, −4.6 + 15i along b and −0.23 + 19i at 18° from a. Depending on the polarisation, the reflectance runs from 53 to 69%, a contrast of 16 points.", "The absorption of a small sphere of it in water has no strong, clear peak between 0.5 and 5 eV, but rises to 135 μm² per μm³ by 5 eV. The sphere's plasmon needs ε₁ near −3.5 and a small ε₂.", "From 0.52 eV to 1.83 eV, ε₁ is negative for one polarisation and positive for another, and that is the widest of several such stretches. But to count as hyperbolic it has to be larger in size than ε₂ in both, and no such range is 0.05 eV wide. Within that stretch it comes nearest at 0.74 eV, where ε is −23 + 38i at 64° from a and 13 + 21i at 24° from c.", "The remaining notes are on the crystal's structure and ground state.", "The crystal lies 35 meV per atom above another structure of this formula, one from Alexandria in space group P4/nmm."]}, "run_times": {"this_property": ["r²SCAN single point with independent-particle optics (6 atoms, 360 k-points, 57 empty bands): 8.0 min on 4 vCPUs (AMD EPYC)."]}}